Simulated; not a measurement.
{"formula": "Sr3Ag2Ga4", "space_group": "C2/m", "property": "orbital make-up of the electronic states", "method": {"name": "r²SCAN, with Löwdin's projections of the states", "program": "our DFT code", "known_error": "In our tests on 61 crystals, our DFT code and VASP agreed within 0.05 eV on a centre and 1 point on a share nine times in ten, but another choice of orbitals often changes a share by 10 to 60% of itself, and typically moves a centre by 0.1 eV, or by 0.3 for an early metal's d and 0.7 for a metal's p."}, "notes": ["Our DFT code projects the states on free atoms' orbitals, made orthogonal by Löwdin's method, and our own script averages over energy, so counts and shares are approximate.", "A shell's centre is the mean energy of the middle 80% of its filled states, over all its element's atoms, and its marks are the means around their 10% and 90% points. Its count includes its share of the bonds, so a formally empty shell has one too.", "Energies are from the Fermi level, and states are counted down to −12 eV, or −17 for Ga 4s and Ga 4p. A shell may have gaps between its marks, so its centre is a mean and needn't be a level. Weight in a distant band can pull a mark far out, and the centre too.", "Densities of states are of both spins, and are converged to about 5%, except beside narrow peaks and in dips. Those at the Fermi level are averaged over about 0.1 eV, so beside a steep edge they take in its tail.", "The rest of the states lies in shells that aren't named, such as most elements' outer s, or in no orbital, as between the atoms. Most metals' empty p shells aren't projected on, so their neighbours' counts and shares take in part of that weight.", "The empty d shell of Sr is projected on for the shares, and not for the counts.", "The d shell of Sr is wide enough to take in part of the neighbours' states, so its weight at the Fermi level can be too high."], "structure": {"cell": {"a": 11.6, "b": 4.556, "c": 9.03, "beta": 106.73}, "sites": [["Sr", "2a", 0, 0, 0], ["Sr", "4i", 0.3251, 0, 0.3386], ["Ag", "4i", 0.3956, 0, 0.7264], ["Ga", "4i", 0.0386, 0, 0.3803], ["Ga", "4i", 0.2675, 0, 0.937]], "relaxed_in": "r²SCAN", "starting_structure": "a calculated one from the Alexandria database"}, "values": {"filled_shells": {"Ag 4d": {"electrons_per_atom": 9.8, "centre_eV": -5.02, "lower_mark_eV": -5.5, "upper_mark_eV": -4.5}, "Ga 4s": {"electrons_per_atom": 1.4, "centre_eV": -6.12, "lower_mark_eV": -7.9, "upper_mark_eV": -2.4}, "Ga 4p": {"electrons_per_atom": 2.7, "centre_eV": -1.87, "lower_mark_eV": -5.5, "upper_mark_eV": -0.3}}, "states_at_the_fermi_level_per_eV_per_atom": 0.46, "mean_states_per_eV_per_atom_in_ranges_from_the_fermi_level": {"−1.5 to 0 eV": 0.54, "−0.3 to 0 eV": 0.49, "0 to 0.3 eV": 0.43, "0 to 1.5 eV": 0.46}, "shares_at_the_fermi_level_percent": {"Ga 4p": 58, "Sr 4d": 29, "Ag 4d": 3, "Ga 4s": 3, "the rest": 7}, "states_at_the_fermi_level_per_eV_per_atom_of_its_element": {"Sr 4d": 0.41, "Ag 4d": 0.061, "Ga 4s": 0.028, "Ga 4p": 0.6}}, "ground_state": {"method": "r²SCAN", "program": "our DFT code", "energy_above_hull_meV_per_atom": 52, "magnetic_order": "none"}, "notes_on_the_results": {"notes": ["Within 1.5 eV of the Fermi level the density of states, per eV and atom and averaged over about 0.1 eV, is highest (0.65) at −0.85 eV. Within 1.5 eV of the Fermi level it is lowest (0.38) at +1.45 eV."]}, "run_times": {"this_property": ["Our DFT code, r²SCAN single point with density of states, 2 runs (9 atoms, 324 k-points, 2,048-point k-mesh for the density of states): 37 to 50 s each on 16 vCPUs (AMD EPYC).", "Of these, the runs added for the analysis of the shells (methods run: r²SCAN) used 13 vCPU-minutes.", "Of these, the runs added for the analysis of the Fermi level (methods run: r²SCAN) used 9.9 vCPU-minutes.", "A calculation may also rest on runs that weren't added for it."]}}